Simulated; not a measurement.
{"formula": "CsHgNbCl6", "space_group": "P312", "property": "band gap", "method": {"name": "HSE06, without phonons or spin–orbit coupling, but for the values that name the coupling", "program": "dft", "known_error": "We have no test on such crystals, and in our tests on other compounds of early transition metals HSE06 was usually wider than the measured gap, mostly an edge of absorption, by 0.4 to 1.0 eV."}, "notes": ["HSE06's band edges were sought on its k-mesh, at points where the ground state's bands lie at or near their edges, and where its own levels pointed to a narrower gap. So a place that symmetry doesn't fix is usually taken from those bands, and is only rough.", "The change that spin–orbit coupling makes to the gap is from HSE06 made self-consistent with it.", "Coordinates of k are in the reciprocal axes of the conventional cell."], "values": {"band_gap_eV": 1.6, "gap_type": "indirect", "valence_top_at": "near k = (0.33, 0.33, 0.48)", "conduction_bottom_at": "near k = (0, 0, 0.43)", "least_direct_gap_eV": 1.64, "least_direct_gap_at": "L", "band_gap_with_spin_orbit_eV": 1.57, "least_direct_gap_with_spin_orbit_eV": 1.62}, "structure": {"cell": {"a": 7.849, "c": 5.963}, "sites": [["Cs", "1a", 0, 0, 0], ["Hg", "1d", "1/3", "2/3", 0.5], ["Nb", "1f", "2/3", "1/3", 0.5], ["Cl", "6l", 0.4198, 0.0849, 0.7276]], "relaxed_in": "r²SCAN+rVV10", "starting_structure": "a calculated one from the Alexandria database"}, "ground_state": {"method": "r²SCAN+rVV10", "program": "dft", "energy_above_hull_meV_per_atom": 124, "band_gap_eV": 1.27, "band_gap_with_spin_orbit_eV": 1.24, "magnetic_order": "none"}, "run_times": {"this_property": ["HSE06 single point with band energies, 2 runs (9 atoms): 18 s (12 k-points, bands at 3 k-points) and 73 s (80 k-points, bands at 5 k-points) on 16 vCPUs.", "HSE06+SOC single point with band energies (9 atoms, 12 k-points, bands at 3 k-points): 3.5 min on 16 vCPUs (Intel Xeon).", "Together these used 80 vCPU-minutes."]}}